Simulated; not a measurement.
{"formula": "Y3ScAu2", "space_group": "Pmc2_1", "property": "optical response and colour of a metal", "method": {"name": "r²SCAN", "program": "dft", "known_error": "In our tests on 21 metals, its reflectance near 633 nm missed the measured one by 4 percentage points in the median, but by 19 to 28 in copper, TiN and AuAl₂, and in an earlier test by 38 in VN."}, "notes": ["The spectrum is that of independent particles, without local fields or spin–orbit coupling. The free electrons' damping isn't calculated, but taken as 0.1 eV. The transitions between bands are smeared by 0.1 eV, and their lifetimes, which would smooth peaks and dips, are left out.", "A reflectance is a flat surface's at normal incidence, and the colour is that of its mirror reflection in daylight. They and ε are means over polarisations. The film is free-standing and has that mean ε, and the sunlight is AM1.5G. The sphere is far smaller than the wavelength, and a value for a range is a mean over photon energy. The dip is the lowest clear local minimum from 390 to 750 nm, and its place is only rough.", "r²SCAN puts the filled d bands of Au too high, so any transitions from them begin too low, in a true metal by some tenths of an eV.", "The lowest plasmon is taken as the first energy at which ε₁ rises through zero with an ε₂ under 2, or under 5 if that zero is sharp. The strongest peak of energy loss can lie far higher. Over 8 eV ε₁ often grazes zero, so the plasmon can be many eV wide, and another zero could have counted. Its energy hasn't been tested against measurement."], "structure": {"cell": {"a": 4.935, "b": 8.882, "c": 6.902}, "sites": [["Y", "2a", 0, 0.0726, 0], ["Y", "2a", 0, 0.3412, 0.3551], ["Y", "2b", 0.5, 0.1725, 0.6587], ["Sc", "2b", 0.5, 0.4243, 0.0187], ["Au", "2a", 0, 0.3448, 0.7737], ["Au", "2b", 0.5, 0.1582, 0.2423]], "relaxed_in": "r²SCAN", "starting_structure": "a calculated one from the Alexandria database"}, "values": {"unscreened_plasma_energy_of_free_electrons_eV": 2.17, "least_unscreened_plasma_energy_over_polarisations_eV": 1.94, "polarisation_of_plasmon_and_onset": "along a", "lowest_plasmon_eV": 12.4, "interband_onset_eV": null, "reflectance_percent": {"450 nm": 44, "550 nm": 50, "633 nm": 53, "650 nm": 53}, "permittivity_at_633_nm": {"ε1": -0.82, "ε2": 18}, "dip_in_reflectance": {"wavelength_nm": 400, "reflectance_percent": 41}, "interband_ε2": {"0.5 eV": 40, "0.75 eV": 25, "1 eV": 27, "1.25 eV": 24, "1.5 eV": 22, "2 eV": 17, "3 eV": 9.6, "5 eV": 5.7}, "plasmonic_quality_−ε1/ε2_at_633_nm": 0.05, "colour_CIELAB": {"L*": 76, "a*": 0, "b*": 7, "C*": 7}, "sunlight_absorbed_by_an_opaque_piece_percent": 48, "daylight_through_a_10_nm_film_percent": 30, "width_of_hyperbolic_range_eV": 0.0, "absorption_of_a_small_sphere_in_water_um2_per_um3": {"400 to 700 nm": 20, "700 to 1350 nm": 5.7}, "mean_interband_ε2_from_800_to_2500_nm": 26}, "ground_state": {"method": "r²SCAN", "program": "dft", "energy_above_hull_meV_per_atom": 47, "magnetic_order": "none"}, "notes_on_the_results": {"notes": ["The free electrons' plasma energy is 2.17 eV (2.4 along a, 1.9 along b and 2.2 along c). The plasmon is given for light polarised along a, where the crystal conducts best. That polarisation's ε₁ first rises through zero at 0.90 eV, but with an ε₂ of 18 that is too damped to count as a plasmon. The lowest zero that is sharp, or has little loss, is the plasmon at 12.40 eV. By axis, the lowest plasmons are: none under 8 eV (a zero at 0.90 eV is too damped) along a, 5.70 eV (a zero at 0.62 eV is too damped) along b and none under 8 eV (a zero at 0.47 eV is too damped) along c.", "Up to 8 eV, the mean ε₂ of the transitions between bands has a local peak of 6.9 at 6.3 eV. For light polarised along a, the ε₂ of the transitions between bands is already over 1 at 0.3 eV, the lowest energy that is looked at, so no onset is given. A clear window, in which it stays under 1 just above the plasmon, is looked for only where the plasmon lies under 5 eV.", "At 633 nm, by axis, ε is 1.5 + 16i along a, −5.1 + 20i along b and 1.1 + 19i along c. Depending on the polarisation, it reflects 49% along a, 59% along b and 52% along c, a contrast of 10 points.", "Between 0.5 and 5 eV, a small sphere of it in water absorbs with its most prominent peak at 4.24 eV, where its cross-section for each volume is 63 μm² per μm³ and ε is −0.22 + 4.6i for the polarisation that absorbs most. The sphere's plasmon needs ε₁ near −3.5 and a small ε₂.", "From 2.23 eV to 3.46 eV, ε₁ is negative for one polarisation and positive for another, and that is the widest of several such stretches. But to count as hyperbolic it has to be larger in size than ε₂ in both, and no such range is 0.05 eV wide. Within that stretch it comes nearest at 3.04 eV, where ε is 1.8 + 9.7i along a, 0.73 + 9.4i along b and −2.0 + 9.6i along c."]}, "run_times": {"this_property": ["r²SCAN single point with independent-particle optics (12 atoms, 200 k-points, 100-point k-mesh for the optics, 208 bands, k·p interpolation between the k-points): 3.0 min on 4 vCPUs (AMD EPYC)."]}}